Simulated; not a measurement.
{"formula": "MgNbTeO6", "space_group": "P-31c", "property": "band gap", "method": {"name": "HSE06, without phonons or spin–orbit coupling", "program": "dft", "known_error": "We have no test on such magnets, and in our tests on 44 magnetic insulators of 3d metals HSE06 missed the measured gap by 0.7 eV on average."}, "notes": ["The least direct gap is taken within one spin.", "HSE06's band edges were sought on its k-mesh, at points where the ground state's bands lie at or near their edges, and where its own levels pointed to a narrower gap. So a place that symmetry doesn't fix is usually taken from those bands, and is only rough.", "HSE06 with spin–orbit coupling isn't set up here for magnets.", "Spin–orbit coupling, which is left out, may change this gap.", "An atomic sphere holds only a third to three quarters of a 4d or 5d ion's spin.", "Coordinates of k are in the reciprocal axes of the conventional cell.", "The remaining notes are on the crystal's structure and ground state.", "Without a U, r²SCAN can turn an insulating oxide or halide with moments into a metal.", "r²SCAN can give a metal moments that are too large, or that the real one lacks, and can choose the wrong order."], "caution": "Some of these results are doubtful; see the notes after them.", "structure": {"cell": {"a": 5.266, "c": 8.958}, "sites": [["Mg", "2b", 0, 0, 0], ["Nb", "2c", "1/3", "2/3", 0.25], ["Te", "2d", "2/3", "1/3", 0.25], ["O", "12i", 0.002, 0.3494, 0.1324]], "relaxed_in": "r²SCAN", "starting_structure": "a calculated one from the Alexandria database"}, "values": {"band_gap_eV": 0.55, "gap_type": "between opposite spins", "valence_top_at": "near k = (0.16, 0.16, 0.04)", "conduction_bottom_at": "Γ", "least_direct_gap_eV": 2.13, "least_direct_gap_at": "near k = (0.16, 0.16, 0.04)", "band_gap_with_spin_orbit_eV": null, "sizes_of_the_largest_moments_within_atomic_spheres_μB": {"Nb": 0.14, "Te": 0.12}}, "ground_state": {"method": "r²SCAN", "program": "dft", "energy_above_hull_meV_per_atom": 213, "band_gap_eV": 0.0, "band_gap_with_spin_orbit_eV": 0.0, "magnetic_order": "ferromagnetic", "kind_of_order_is_decided_in_this_method": false}, "notes_on_the_results": {"notes": ["The valence top is in the majority spin, and the conduction bottom in the other.", "HSE06 can hold up moments and open a false gap in a compound of a 4d or 5d metal that is really a metal, as many ruthenates and molybdates are.", "The structure was relaxed as a metal's, since r²SCAN leaves it no gap.", "The remaining notes are on the crystal's structure and ground state.", "The magnetic order is undecided, since the lowest states are too close to rank with confidence.", "The Nb ions lie on a symmetry axis and, by a rough count from the net moment, may have their d level partly filled, and no run started from a Jahn–Teller distortion that alternates from ion to ion. So r²SCAN could have missed a gap that needs such a distortion, or an order of the orbitals or charges.", "By the formula's charges, its Te has a partly filled s shell, so in the real crystal those ions may split into two valences, and have no moments. In our tests the lowest forms of BaBiO₃, SrBiO₃ and BiO₂ had two Bi sites and no moments."]}, "run_times": {"this_property": ["HSE06 single point with band energies, 3 runs (18 atoms, 75 k-points, spin-polarised): from 48 s (bands at 7 k-points) to 63 s (bands at 11 k-points) on 16 vCPUs (AMD EPYC), summing to 2.9 min.", "PBEsol+U single point, 6 runs (18 atoms, 18 k-points, spin-polarised): 9 to 17 s each on 4 vCPUs (Intel Xeon), summing to 83 s.", "PBEsol+U search for the lowest filling of the orbitals (18 atoms, 18 k-points, spin-polarised, light settings): 1.7 min on 4 vCPUs (Intel Xeon).", "Together these used 58 vCPU-minutes."]}}